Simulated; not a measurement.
{"step": "Al(N(CH3)2)(dmap)* → Al(N(CH3)2)* + dmap*", "abbreviations": {"dmap": "1-dimethylamino-2-propoxide, C5H12NO"}, "face": "Ni₂Al₃(10-11)", "about": "Part of a network of reactions for the thermal atomic layer deposition of Ni2Al3 on itself. The slab was cut from the crystal at rev-vdW-DF2's lattice (a = 4.023, c = 4.895 Å), and is 8.5 Å thick, with its lowest 56% of atoms held and Al outermost. In rev-vdW-DF2 it had the lowest surface energy of 27 endings of 9 low-index faces that aren't polar, each in its smallest cell, at chemical potentials midway between those of the film's equilibria with its two neighbouring solids. In rev-vdW-DF2's tests of this slab with Cl, CO and an adatom, a finer k-mesh than the energies' moved an energy of adsorption by up to 0.01 eV (0.9%), a wider cell (where the site was the same) by 0.01 eV (0.9%), and more held layers by 0.04 eV (2.9%), where the percentages are of those energies' mean size.", "method": "Plane-wave PAW DFT in our DFT code. rev-vdW-DF2 made the structures and vibrations, from starts that learned potentials proposed, and r²SCAN+rVV10, optB88-vdW and RPBE are single points on those structures. optB88-vdW is close kin to rev-vdW-DF2, so their agreement shows little, and RPBE has no dispersion, so it binds large fragments too weakly. A star marks what is adsorbed. Each fragment is alone in its cell on a clean face, where a film that grows is crowded and rough. Energies are electronic, with no zero-point energy unless they say so. The slab is Al96Ni48, with its lowest 80 atoms held, in a cell of 1.93 nm² by 27.5 Å, with a dipole correction. Its k-mesh is 2×2 shifted for structures and 3×3 for energies, which are extrapolated from a Gaussian smearing of 0.2 eV. Each energy had a search for lower electronic states. rev-vdW-DF2's also tested for a magnet, and the other methods have spin only where it found one. Wavenumbers are with the slab held still, so by the reduced mass the stretch of a bond to one of its atoms is too low, by up to about half where that atom is much the lighter. Reactants and products are each at their lowest found, and apart, from runs that aren't among those timed here. Atoms count as bonded within 1.22 times the sum of their covalent radii plus 0.1 Å, and hollows of different stacking aren't told apart.", "search": "The learned potential PET-MAD began 32 scans, and refined the lowest, which it also tried at 24 other places. Another learned potential climbed from 32 copies of the lowest tops. DFT tried 2 of the lowest paths, and a lower one may exist. Moves between sites and conformers are taken to be faster than the step. One calculator jumped between all these structures, which is the likely cause of any warning on its trajectory's energy.", "known_errors": ["Against 15 barriers of small molecules on Ru, Rh, Ir and NiAl, derived from measurements (three are those of functionals that match molecular beams, one of them RPBE), the mean absolute error was 0.41 eV (46% of the mean size) in rev-vdW-DF2, 0.50 (55%) in r²SCAN+rVV10, 0.35 (39%) in optB88-vdW and 0.16 (18%) in RPBE. On average rev-vdW-DF2 put the 7 from the gas 0.56 eV (77%) too low, the 5 splittings on the surface 0.29 eV (31%) too low and the 3 recombinations 0.28 eV (22%) too high. In rev-vdW-DF2, 29 differences between them of over 0.2 eV (0.87 on average) were 58% off, and 86% had the right sign. So rev-vdW-DF2 missed our pass mark (0.2 eV and 25%, with differences under 50% off and 85% right in sign). RPBE met it. Trends between faces are barely tested. No measured case had a halogen, a precursor or a large ligand, or was on Mo or a silicide.", "In all 26 whole reactions that were checked against tabulated enthalpies (of metal halides, carbonyls and RuO₄), all four methods put the way from the gaseous precursor to the film too far uphill, by a mean 1.6 to 1.9 eV a molecule (47% to 57% of the mean size). Their spread doesn't show this error, and how it's shared among the steps is unknown.", "A random 162 steps were searched again on PET-MAD alone, about three times as hard and from another seed. In rev-vdW-DF2 its top was over 0.1 eV lower (about 14% of a typical barrier) in 24, and that much higher in 11. Only 10 of the lower ones were converged saddles that lead to the products, and those were at most 0.5 eV lower.", "As a test of the program alone, VASP made r²SCAN+rVV10 single points on the same structures for 1099 steps of smaller fragments without spin. Its barriers differed from our DFT code's by a mean 0.004 eV (0.6% of their mean size), and by at most 0.03."], "outcome": "The top is a saddle that was converged on DFT's forces, with a negative curvature along its mode. DFT relaxations from its two sides gave the structures before and after it. Those could stop at 0.05 eV/Å, so either may be a shelf and no true minimum.", "top_above_the_reactants_eV": {"rev-vdW-DF2": 1.79, "r²SCAN+rVV10": 1.99, "optB88-vdW": 1.92, "RPBE": 1.93, "range": "0.20 eV, 10% of their mean size (0.20 eV without RPBE)"}, "reaction_energy_eV": {"rev-vdW-DF2": 0.19, "r²SCAN+rVV10": 0.2, "optB88-vdW": 0.23, "RPBE": 0.2, "range": "0.04 eV, 20% of their mean size (0.04 eV without RPBE)", "signs": "agree"}, "rates": {"about": "By transition-state theory, at kT/h over the highest in free energy of the top and the two sides, with no tunnelling, diffusion or count of equivalent paths. Where two fragments meet, a constant is per site, and is to be multiplied by both coverages. The adsorbate's atoms vibrate harmonically on a rigid slab, with imaginary modes and those under 50 cm⁻¹ raised to that, which understates the entropy of what is loosely bound.", "°C": [200, 300, 400], "forward": {"rev-vdW-DF2_zero_point_change_to_the_top_eV": -0.04, "rev-vdW-DF2_prefactor_over_the_top_at_300_°C_per_s": "3.3e+12", "log10_rate_constant_per_s": {"rev-vdW-DF2": [-6.2, -2.9, -0.6], "r²SCAN+rVV10": [-8.3, -4.7, -2.1], "optB88-vdW": [-7.5, -4.0, -1.5], "RPBE": [-7.7, -4.2, -1.7], "range": [2.1, 1.8, 1.5], "range_without_RPBE": [2.1, 1.8, 1.5]}}, "backward": {"rev-vdW-DF2_zero_point_change_to_the_top_eV": -0.01, "rev-vdW-DF2_prefactor_over_the_top_at_300_°C_per_s": "2.5e+12", "log10_rate_constant_per_s": {"rev-vdW-DF2": [-4.5, -1.6, 0.5], "r²SCAN+rVV10": [-6.6, -3.3, -0.9], "optB88-vdW": [-5.5, -2.3, -0.1], "RPBE": [-6.0, -2.8, -0.5], "range": [2.1, 1.7, 1.4], "range_without_RPBE": [2.1, 1.7, 1.4]}}}, "in_rev-vdW-DF2": {"apart": {"Al(N(CH3)2)(dmap)*": "Al to 3 Al; O to 1 Al; N to 1 Al", "Al(N(CH3)2)*": "Al to 4 Al; N to 1 Al", "dmap*": "O to 2 Al; N to 1 Al"}, "along_the_path": {"before": {"eV_against_the_top_on_the_structures_mesh": -1.62, "parting_Al1–O8_Å": 1.88, "bonded": "Al to 4 Al; O to 1 Al; N to 1 Al"}, "top": {"eV_against_the_top_on_the_structures_mesh": 0.0, "parting_Al1–O8_Å": 2.69, "bonded": "Al to 3 Al and 2 Ni; O to 2 Al; N to 1 Al (×2)"}, "after": {"eV_against_the_top_on_the_structures_mesh": -0.6, "parting_Al1–O8_Å": 4.27, "bonded": "Al to 3 Al; O to 2 Al; N to 1 Al"}}, "at_the_top": {"bonds_to_the_slab_Å": {"Al1–Al(s)": [2.42, 2.61, 3.05], "Al1–Ni(s)": [2.62, 2.78], "O8–Al(s)": [1.9, 2.08], "N12–Al(s)": [2.44], "N25–Al(s)": [2.07]}, "own_bonds_Å": {"C2–C6": 1.52, "C6–O8": 1.45, "C6–C9": 1.52, "C9–N12": 1.48, "N12–C13": 1.48, "N12–C17": 1.47, "Al1–N25": 1.93, "C21–N25": 1.48, "N25–C26": 1.47}, "bader_charge_e": -1.35, "bader_charges_e": {"Al1": 0.67, "C2": 0.02, "C6": 0.44, "O8": -1.44, "C9": 0.31, "N12": -1.04, "C13": 0.29, "C17": 0.29, "C21": 0.28, "N25": -1.53, "C26": 0.32}, "work_function_eV": {"clean": 3.88, "with_it": 3.12}, "d_band_centre_of_the_bonded_atoms_when_clean_eV": -2.19, "largest_move_of_a_slab_atom_Å": 0.65, "wavenumbers_cm-1": "72i 65 74 78 115 116 137 157 165 175 180 196 223 227 244 257 263 267 278 293 319 332 367 418 440 447 453 510 549 552 819 826 898 906 911 996 1003 1027 1049 1069 1073 1077 1102 1113 1129 1150 1174 1208 1228 1261 1286 1317 1356 1360 1380 1381 1405 1407 1415 1418 1423 1424 1432 1433 1435 1438 1442 1443 1450 2815 2882 2886 2886 2891 2898 2930 2939 2943 2959 2966 2966 2971 2999 3003 3005 3033 3036", "structure_Å": "Al1 0.00 0.00 1.23; C2 0.93 3.86 3.60; H3 1.71 4.27 2.93; H4 0.67 4.64 4.32; H5 1.35 3.01 4.15; C6 -0.30 3.49 2.80; H7 -0.75 4.43 2.40; O8 -0.03 2.65 1.64; C9 -1.33 2.71 3.59; H10 -0.91 1.72 3.83; H11 -1.58 3.22 4.54; N12 -2.55 2.51 2.77; C13 -3.27 1.30 3.20; H14 -4.19 1.19 2.61; H15 -2.64 0.41 3.02; H16 -3.54 1.36 4.27; C17 -3.45 3.67 2.92; H18 -4.32 3.55 2.25; H19 -3.81 3.74 3.97; H20 -2.94 4.60 2.65; C21 1.91 -1.42 2.81; H22 1.51 -1.29 3.83; H23 1.37 -2.26 2.34; H24 2.98 -1.69 2.87; N25 1.75 -0.17 2.03; C26 2.42 0.90 2.78; H27 2.35 1.85 2.25; H28 1.97 1.00 3.78; H29 3.49 0.66 2.90; Ni(s) 0.03 1.12 -1.15; Ni(s) 0.47 -1.46 -1.10; Al(s) -1.74 2.39 0.47; Al(s) 2.31 -0.28 0.04; Al(s) -1.93 -0.16 -0.24; Al(s) 0.91 2.99 0.02"}}, "notes": ["Whatever has over nine atoms other than H is in a wider cell than the rest. Each energy is taken against its own cell's clean slab."], "run_times": ["a search for a fragment's poses with the learned potential PET-MAD (173 atoms): 1,327 s on 16 vCPUs (AMD EPYC).", "a search for a step's saddles with the learned potential PET-MAD (173 atoms): 4,627 s on 16 vCPUs (Intel Xeon).", "rev-vdW-DF2 search for a saddle and its ends in our DFT code, with the learned potential PET-MAD choosing the steps (173 atoms): 2,383 s on 16 vCPUs (AMD EPYC).", "rev-vdW-DF2 relaxation of a slab in our DFT code (144 atoms): 128 s on 16 vCPUs (Intel Xeon).", "rev-vdW-DF2 single point on a slab in our DFT code, with a search for lower electronic states, 2 runs (144 atoms): 99 to 707 s each on 16 vCPUs (AMD EPYC, Intel Xeon).", "r²SCAN+rVV10 single point on a slab in our DFT code, with a search for lower electronic states, 2 runs (144 to 173 atoms): 329 to 380 s each on 16 vCPUs (AMD EPYC, Intel Xeon).", "optB88-vdW single point on a slab in our DFT code, with a search for lower electronic states, 2 runs (144 to 173 atoms): 102 to 284 s each on 16 vCPUs (AMD EPYC, Intel Xeon).", "RPBE single point on a slab in our DFT code, with a search for lower electronic states, 2 runs (144 to 173 atoms): 76 to 124 s each on 16 vCPUs (AMD EPYC).", "searches for saddles and their ends with a learned potential, and not DFT (173 atoms): 28 s on one shared H100.", "a run of our DFT code that needed more memory (173 atoms): 373 s on 16 vCPUs (Intel Xeon).", "rev-vdW-DF2 single point on a slab in our DFT code, with a search for lower electronic states (173 atoms): 289 s on 32 vCPUs (AMD EPYC).", "rev-vdW-DF2 force constants of an adsorbate by finite differences in our DFT code, 5 runs (173 atoms): 1,220 to 3,417 s each on 16 vCPUs (AMD EPYC, Intel Xeon)."]}